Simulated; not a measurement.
{"formula": "BaCa2Zr2O7", "space_group": "Imm2", "property": "relaxed structure and formation energy", "method": {"name": "r²SCAN", "program": "dft", "known_error": "On oxides and halides in our tests, it missed measured formation enthalpies by 0.07 eV per atom and volumes by 1% on average. Its competing phases and elements may have used any of our builds. Put on one zero, their energies agreed within 0.13 meV per atom in nine of ten, but about one magnetic run in fifty ended in another state."}, "notes": ["A learned potential took the relaxation's first steps, and DFT finished it. No distortion of lower symmetry was looked for, except any that an order of spins or orbitals brings, so the crystal may be unstable against one.", "The hull is built from a list of measured and predicted phases of these elements, in the same method. Most of those were relaxed by a learned potential and then loosely by DFT, which in a few left the potential's cell as it was.", "In our tests the cohesive energies of 22 transition metals missed by 0.4 eV per atom on average, and a compound carries its elements' errors in proportion.", "A label such as O1 counts that element's sites, in the structure's order.", "The formation energy is relative to bcc Ba, fcc Ca, ω-Zr (lower in r²SCAN than its usual form) and O₂ molecules.", "Our list of phases has no other structure of this formula, so none was compared.", "The gap in r²SCAN is typically 20 to 30% too narrow, by our tests."], "values": {"formation_energy_eV_per_atom": -3.431, "energy_above_hull_meV_per_atom": 105, "cohesive_energy_eV_per_atom": 6.55, "band_gap_eV": 3.51, "gap_is_direct": false, "least_direct_gap_eV": 4.07, "density_g_per_cm3": 4.85, "volume_Å3_per_atom": 14.61, "magnetic_order": "none", "dimensions_of_bonding": 3, "is_polar": true, "nearest_neighbours_Å": {"Zr–O": 2.04, "Ca–O": 2.23, "Ba–O": 2.93}, "neighbours": {"Ba": "12 O at 2.93 to 3.25 Å [BaO₁₂ cuboctahedron]", "Ca": "6 O at 2.23 to 2.55 Å", "Zr": "6 O at 2.04 to 2.34 Å [ZrO₆ octahedron, uneven bonds, angles 86 to 97°]", "O1": "2 Zr at 2.04 Å (169° apart) and 4 Ba (2 at 2.93 and 2 at 3.25 Å)", "O2": "2 Zr at 2.17 Å (174° apart), 1 Ca at 2.55 Å and 2 Ba at 2.95 and 3.13 Å", "O3": "1 Zr at 2.09 Å and 4 Ca (2 at 2.23, 1 at 2.24 and 1 at 2.25 Å)", "O4": "2 Zr at 2.06 and 2.34 Å, 1 Ca at 2.48 Å and 2 Ba at 3.01 Å"}, "shortest_distances_of_other_pairs_Å": {"Ca–Ca": 3.09, "Ca–Zr": 3.3, "Ba–Zr": 3.68}, "lowest_mixture_of_other_formulas": [{"formula": "Ca2ZrO4", "space_group": "Pbam", "share_of_atoms": 0.583, "formation_energy_eV_per_atom": -3.494, "structure_is_by_analogy": true}, {"formula": "BaZrO3", "space_group": "Pm-3m", "share_of_atoms": 0.417, "formation_energy_eV_per_atom": -3.596, "structure_is_from": "the Materials Project"}], "energy_above_that_mixture_meV_per_atom": 105}, "structure": {"cell": {"a": 4.332, "b": 18.405, "c": 4.399}, "sites": [["Ba", "2a", 0, 0, 0], ["Ca", "4d", 0, 0.252, 0.4727], ["Zr", "4d", 0, 0.3898, 0.9941], ["O", "2b", 0, 0.5, 0.9494], ["O", "4d", 0, 0.1137, 0.472], ["O", "4d", 0, 0.2766, 0.9712], ["O", "4d", 0, 0.3867, 0.4623]], "relaxed_in": "r²SCAN", "before_relaxation": {"source": "a calculated one from the Alexandria database", "space_group": "Imm2", "cell": {"a": 4.342, "b": 18.527, "c": 4.55}, "sites": [["Ba", "2a", 0, 0, 0], ["Ca", "4d", 0, 0.2558, 0.4536], ["Zr", "4d", 0, 0.39, 0.985], ["O", "2b", 0, 0.5, 0.9113], ["O", "4d", 0, 0.1139, 0.4468], ["O", "4d", 0, 0.276, 0.9501], ["O", "4d", 0, 0.3874, 0.4307]]}}, "notes_on_the_results": {"notes": ["Through its 12 O, Ba shares faces with 4 Ba and 8 Zr, and corners with 4 Ba and 8 Ca. Through its 6 O, Ca shares edges with 4 Ca and 4 Zr, and corners with 4 Ba and 4 Ca (Ca–O–Ca 153 to 157°). Through its 6 O, Zr shares faces with 4 Ba, edges with 4 Ca, and corners with 5 Zr (Zr–O–Zr 169 to 177°).", "No moments survive from a start with parallel spins.", "The band gap is indirect, from the zone-boundary point k = (0.5, 0.5, 0.5) to Γ. The least direct gap lies at Γ. Here k is in the reciprocal axes of the conventional cell."]}, "run_times": {"relaxation_and_ground_state": ["The learned potential PET-MAD, first guess at the structure, which DFT may not use (12 atoms): 12 s on 4 vCPUs (AMD EPYC).", "r²SCAN single point, 2 runs (12 atoms): 12 s (64 k-points, spin-polarised) and 12 s (243 k-points) on 4 vCPUs (AMD EPYC).", "r²SCAN relaxation (12 atoms, 64 k-points, 7 steps): 15 s on 4 vCPUs (AMD EPYC).", "r²SCAN single point with band energies, 3 runs (12 atoms, 64 k-points): from 10 s (bands at 27 k-points) to 24 s (bands at 75 k-points) on 4 vCPUs (AMD EPYC), summing to 49 s.", "Together these used 6.7 vCPU-minutes."]}}